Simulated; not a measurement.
{"formula": "Cs2TlI5", "space_group": "I4mm", "property": "orbital make-up of the electronic states", "method": {"name": "r²SCAN+rVV10, with Löwdin's projections of the states", "program": "our DFT code", "known_error": "In our tests on 61 crystals, our DFT code and VASP agreed within 0.05 eV on a centre and 1 point on a share nine times in ten, but another choice of orbitals often changes a share by 10 to 60% of itself, and typically moves a centre by 0.1 eV, or by 0.3 for an early metal's d and 0.7 for a metal's p."}, "notes": ["Our DFT code projects the states on free atoms' orbitals, made orthogonal by Löwdin's method, and our own script averages over energy, so counts and shares are approximate.", "A shell's centre is the mean energy of the middle 80% of its filled states, over all its element's atoms, and its marks are the means around their 10% and 90% points. Its count includes its share of the bonds, so a formally empty shell has one too.", "Energies are from the valence-band top, and states are counted down to −17 eV. A shell may have gaps between its marks, so its centre is a mean and needn't be a level. Weight in a distant band can pull a mark far out, and the centre too.", "The shares of the highest filled and the lowest empty state are means over any states that are degenerate with them. Those within 0.3 eV can differ, since a flatter band nearby can outweigh that state.", "The rest of the states lies in shells that aren't named, such as most elements' outer s, or in no orbital, as between the atoms. Most metals' empty p shells aren't projected on, so their neighbours' counts and shares take in part of that weight.", "The empty d shell of Cs isn't projected on, so the other atoms' shares take in part of that weight.", "These states are calculated without spin–orbit coupling, which would split Cs 5p, I 5p and Tl 6p."], "caution": "The crystal's structure or ground state is in some doubt; see the notes after the results.", "values": {"filled_shells": {"Cs 5p": {"electrons_per_atom": 6.0, "centre_eV": -7.71, "lower_mark_eV": -7.8, "upper_mark_eV": -7.7}, "Tl 6s": {"electrons_per_atom": 1.3, "centre_eV": -6.0, "lower_mark_eV": -10.3, "upper_mark_eV": -5.0}, "Tl 6p": {"electrons_per_atom": 1.6, "centre_eV": null, "lower_mark_eV": null, "upper_mark_eV": -1.5}, "I 5p": {"electrons_per_atom": 5.4, "centre_eV": -1.37, "lower_mark_eV": -2.9, "upper_mark_eV": -0.4}}, "shares_within_0.3_eV_of_the_valence_band_top_percent": {"I 5p": 97, "Tl 6p": 1, "the rest": 2}, "shares_within_0.3_eV_of_the_conduction_band_bottom_percent": {"I 5p": 62, "Tl 6s": 32, "Tl 6p": 1, "the rest": 5}, "shares_of_the_highest_filled_state_percent": {"I 5p": 98, "the rest": 2}, "shares_of_the_lowest_empty_state_percent": {"I 5p": 59, "Tl 6s": 34, "the rest": 7}}, "structure": {"cell": {"a": 8.732, "c": 10.544}, "sites": [["Cs", "4b", 0, 0.5, 0], ["Tl", "2a", 0, 0, 0.2011], ["I", "2a", 0, 0, 0.9331], ["I", "8c", 0.2343, 0.2343, 0.2544]], "relaxed_in": "r²SCAN+rVV10", "starting_structure": "a calculated one from the Alexandria database"}, "ground_state": {"method": "r²SCAN+rVV10", "program": "our DFT code", "energy_above_hull_meV_per_atom": 54, "magnetic_order": "none"}, "notes_on_the_results": {"notes": ["Part of Tl 6p lies far down, among the s bands, which pull its lower mark down to −11.9 eV, and can pull its centre too, which comes out at −4.83 eV, so neither is given as a value.", "The highest energy at which Cs 5p holds most of the states is −7.61 eV, and the next band begins 1.65 eV above that.", "The remaining notes are on the crystal's structure and ground state.", "At its size, the gap in r²SCAN+rVV10 is typically 20 to 40% too narrow, by our tests, and can be under half the real one."]}, "run_times": {"this_property": ["Our DFT code, r²SCAN+rVV10 single point with density of states (8 atoms, 5×5×5 k-mesh, 9×9×9 k-mesh for the density of states): 59 s on 16 vCPUs (Intel Xeon)."]}}